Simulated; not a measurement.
{"formula": "Bi2InO4Cl", "space_group": "P4/mmm", "property": "band gap", "method": {"name": "HSE06, without phonons or spin–orbit coupling, but for the values that name the coupling", "program": "dft", "known_error": "In our tests on 56 compounds of Tl, Pb or Bi, HSE06 without spin–orbit coupling missed the measured gap by 0.5 eV on average, and was usually too wide."}, "notes": ["The change that spin–orbit coupling makes to the gap is from HSE06 made self-consistent with it.", "In our tests on 16 gaps under 4 eV, HSE06 with the coupling was 0.2 eV narrower than measured on average, and it can be 1 eV narrower in an ionic crystal."], "structure": {"cell": {"a": 3.806, "c": 8.951}, "sites": [["Bi", "2g", 0, 0, 0.2742], ["In", "1c", 0.5, 0.5, 0], ["O", "4i", 0, 0.5, 0.1476], ["Cl", "1d", 0.5, 0.5, 0.5]], "relaxed_in": "r²SCAN", "starting_structure": "a calculated one, made by putting other elements into a structure from the Materials Project or the Crystallography Open Database and relaxing it with the learned potential PET-OMat"}, "values": {"band_gap_eV": 2.56, "gap_type": "indirect", "valence_top_at": "R", "conduction_bottom_at": "Γ", "least_direct_gap_eV": 3.06, "least_direct_gap_at": "Γ", "band_gap_with_spin_orbit_eV": 2.35, "least_direct_gap_with_spin_orbit_eV": 2.85}, "ground_state": {"method": "r²SCAN", "program": "dft", "energy_above_hull_meV_per_atom": 8, "band_gap_eV": 2.01, "band_gap_with_spin_orbit_eV": 1.8, "magnetic_order": "none"}, "run_times": {"this_property": ["HSE06 single point with band energies (8 atoms, 72 k-points, bands at 3 k-points): 10 s on 16 vCPUs (AMD EPYC).", "HSE06 single point (8 atoms, 36 k-points): 7 s on 16 vCPUs (Intel Xeon).", "HSE06+SOC single point (8 atoms, 36 k-points): 14 s on 16 vCPUs (AMD EPYC).", "Together these used 8.3 vCPU-minutes."]}}